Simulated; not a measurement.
{"formula": "C20H22CuO4", "space_group": "P-1", "property": "magnetic ground state among collinear orders", "method": {"name": "r²SCAN+rVV10", "program": "dft", "known_error": "On insulators without a U in our tests, it told rightly whether a magnet has a net moment or is an antiferromagnet in 124 of 135, missed measured ordered moments by 0.4 μB on average, and gave an order to 9 of 22 that really have none. Its competing phases and elements may have used any of our builds. Put on one zero, their energies agreed within 0.13 meV per atom in nine of ten, but about one magnetic run in fifty ended in another state."}, "notes": ["The moments are spins alone, and a site's is that within a sphere whose radius is about 0.4 of its atom's shortest bond.", "A label such as O1 counts that element's sites, in the structure's order.", "r²SCAN binds monovalent Cu in oxides too weakly against divalent Cu and the metal, by about 0.1 eV for each Cu atom in our test against measurement. So it makes Cu₂O unstable against CuO and Cu, though the real one is stable.", "Without a U, the gap in r²SCAN+rVV10 of a compound with moments on an open d shell can be several times too narrow."], "caution": "Some of these results are doubtful; see the notes after them.", "values": {"magnetic_order": "ferromagnetic", "kind_of_order_is_decided_in_this_method": false, "net_moment_μB_per_formula_unit": 1.0, "magnetisation_T": 0.028, "site_moments_μB": {"Cu": 0.68, "O1": 0.06, "O2": 0.06}, "list_of_orders": [{"order": "spins opposed in none of the Cu–Cu pairs at 4.94 Å, all at 6.94 Å and all at 13.44 Å", "energy_meV_per_magnetic_atom": -0.1}, {"order": "spins opposed in none of the Cu–Cu pairs at 4.94 Å, all at 6.94 Å and none at 13.44 Å", "energy_meV_per_magnetic_atom": -0.1}, {"order": "spins opposed in all of the Cu–Cu pairs at 4.94 Å, none at 6.94 Å and none at 13.44 Å", "energy_meV_per_magnetic_atom": 0.0}, {"order": "spins opposed in all of the Cu–Cu pairs at 4.94 Å, none at 6.94 Å and all at 13.44 Å", "energy_meV_per_magnetic_atom": 0.0}, {"order": "parallel spins", "energy_meV_per_magnetic_atom": 0}]}, "structure": {"cell": {"a": 4.944, "b": 6.943, "c": 13.443, "alpha": 77.75, "beta": 85.51, "gamma": 69.62}, "sites": [["Cu", "1a", 0, 0, 0], ["H", "2i", 0.1042, 0.1134, 0.6183], ["H", "2i", 0.08, 0.6071, 0.2728], ["H", "2i", 0.1746, 0.5304, 0.836], ["H", "2i", 0.0772, 0.5096, 0.4062], ["H", "2i", 0.2039, 0.8076, 0.7073], ["H", "2i", 0.196, 0.4877, 0.0501], ["H", "2i", 0.2283, 0.711, 0.5267], ["H", "2i", 0.2679, 0.9558, 0.4729], ["H", "2i", 0.4033, 0.5049, 0.3429], ["H", "2i", 0.4094, 0.2795, 0.7412], ["H", "2i", 0.4727, 0.2789, 0.5527], ["C", "2i", -0.0056, 0.1617, 0.2482], ["C", "2i", 0.0114, 0.3261, 0.1714], ["C", "2i", 0.1257, 0.815, 0.3656], ["C", "2i", 0.1738, 0.5969, 0.3452], ["C", "2i", 0.1978, 0.9611, 0.2746], ["C", "2i", 0.2283, 0.3379, 0.101], ["C", "2i", 0.2969, 0.8006, 0.4587], ["C", "2i", 0.4031, 0.0319, 0.857], ["C", "2i", 0.4623, 0.8816, 0.2274], ["C", "2i", 0.5129, 0.8179, 0.9166], ["O", "2i", 0.1565, 0.147, 0.8868], ["O", "2i", 0.3499, 0.7748, 0.9913]], "relaxed_in": "r²SCAN+rVV10", "starting_structure": "a measured one from the Crystallography Open Database"}, "ground_state": {"method": "r²SCAN+rVV10", "program": "dft", "energy_above_hull_meV_per_atom": 184}, "notes_on_the_results": {"notes": ["By their coarse meshes of k-points, the list's energies can be several meV off.", "The lowest orders that were compared lie within 1 meV per magnetic atom of each other, so in this method the crystal would order only below about 10 K, if at all, unless other pairs of spins couple more strongly.", "Its volume ends 8% smaller than in the measured structure from which it began. The calculation leaves out thermal and zero-point expansion.", "The magnetic order is undecided, since the lowest states are too close to rank with confidence. One of them has opposed spins and no net moment, and the values are for another.", "No state is clearly lower than this one, of those found from nine collinear starts. The list's distances and energies, per Cu, are from rougher runs with fewer k-points, on the structure relaxed from parallel spins. With the full k-points, and relaxed only where that promised a gain, the best other state lies 0.1 meV per Cu lower. That is so slight that parallel spins are shown by convention. The list leaves out further states, from 0.0 up."]}}